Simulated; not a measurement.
{"formula": "NpB2C", "space_group": "R-3m", "property": "orbital make-up of the electronic states", "method": {"name": "r²SCAN, with Löwdin's projections of the states", "program": "our DFT code", "known_error": "In our tests on 61 crystals, our DFT code and VASP agreed within 0.05 eV on a centre and 1 point on a share nine times in ten, but another choice of orbitals often changes a share by 10 to 60% of itself, and typically moves a centre by 0.1 eV, or by 0.3 for an early metal's d and 0.7 for a metal's p."}, "notes": ["Our DFT code projects the states on free atoms' orbitals, made orthogonal by Löwdin's method, and our own script averages over energy, so counts and shares are approximate.", "A shell's centre is the mean energy of the middle 80% of its filled states, over all its element's atoms, and its marks are the means around their 10% and 90% points. Its count includes its share of the bonds, so a formally empty shell has one too.", "Energies are from the Fermi level, and states are counted down to −12 eV, or −17 for Np 6d, B 2p and C 2p. A shell may have gaps between its marks, so its centre is a mean and needn't be a level. Weight in a distant band can pull a mark far out, and the centre too.", "In reality the 5f states of Np are much changed by spin–orbit coupling and by correlation, which are left out, so their figures are only a rough guide.", "Densities of states are of both spins, and are converged to about 5%, except beside narrow peaks and in dips. Those at the Fermi level are averaged over about 0.1 eV, so beside a steep edge they take in its tail.", "The rest of the states lies in shells that aren't named, such as most elements' outer s, or in no orbital, as between the atoms. Most metals' empty p shells aren't projected on, so their neighbours' counts and shares take in part of that weight.", "The d shell of Np is wide enough to take in part of the neighbours' states, so its weight in the filled states and at the Fermi level can be too high.", "The remaining notes are on the crystal's structure and ground state.", "A partly filled 5f shell has several states in r²SCAN, and a calculation can end in one that is up to 0.1 eV per atom above the lowest, with another gap and another ranking of the magnetic orders. In our tests, r²SCAN's volumes for metals with moments on uranium, plutonium or americium ran from 6% too small to 15% too large.", "The ground state's moments on neptunium are the spins alone, without the orbital moments that spin–orbit coupling brings. The real moments on neptunium, and their order, may be quite different, and in many such metals they vanish.", "DFT can miss strong correlation in the 5f bands of neptunium, so the real states at the Fermi level may be quite different.", "r²SCAN can give a metal moments that are too large, or that the real one lacks, and can choose the wrong order."], "caution": "The crystal's structure or ground state is in some doubt; see the notes after the results.", "structure": {"cell": {"a": 6.566, "c": 10.968}, "sites": [["Np", "3a", 0, 0, 0], ["Np", "6c", 0, 0, 0.3133], ["B", "18g", 0.2739, 0, 0.5], ["C", "9d", 0.5, 0, 0.5]], "relaxed_in": "r²SCAN", "starting_structure": "a calculated one from the Materials Project"}, "values": {"filled_shells": {"Np 6d": {"electrons_per_atom": 2.2, "centre_eV": -4.28, "lower_mark_eV": null, "upper_mark_eV": -0.9}, "Np 5f": {"electrons_per_atom": 4.0, "centre_eV": -1.15, "lower_mark_eV": -2.6, "upper_mark_eV": -0.5}, "B 2p": {"electrons_per_atom": 2.3, "centre_eV": -4.75, "lower_mark_eV": -10.2, "upper_mark_eV": -1.5}, "C 2p": {"electrons_per_atom": 3.1, "centre_eV": -4.99, "lower_mark_eV": -9.6, "upper_mark_eV": -1.7}}, "states_at_the_fermi_level_per_eV_per_atom": 0.33, "mean_states_per_eV_per_atom_in_ranges_from_the_fermi_level": {"−1.5 to 0 eV": 0.69, "−0.3 to 0 eV": 0.28, "0 to 0.3 eV": 0.45, "0 to 1.5 eV": 0.85}, "shares_at_the_fermi_level_percent": {"Np 5f": 68, "Np 6d": 14, "B 2p": 9, "C 2p": 6, "the rest": 3}, "states_at_the_fermi_level_per_eV_per_atom_of_its_element": {"Np 6d": 0.18, "Np 5f": 0.9, "B 2p": 0.061, "C 2p": 0.074}}, "ground_state": {"method": "r²SCAN", "program": "our DFT code", "energy_above_hull_meV_per_atom": 0, "magnetic_order": "antiferromagnetic"}, "notes_on_the_results": {"notes": ["Part of Np 6d lies far down, among the s bands, which pull its lower mark down to −11.9 eV, so that isn't given as a value.", "Within 1.5 eV of the Fermi level the density of states, per eV and atom and averaged over about 0.1 eV, is highest (1.18) at +0.85 eV. Within 1.5 eV of the Fermi level it is lowest (0.26) at −0.15 eV.", "The remaining notes are on the crystal's structure and ground state.", "In its magnetic order, a distortion shifts atoms by up to 0.02 Å, which is averaged out in the structure that is given."]}, "run_times": {"this_property": ["Our DFT code, r²SCAN single point with density of states (24 atoms, 210 k-points, 1,170-point k-mesh for the density of states, spin-polarised): 1.9 min on 16 vCPUs (AMD EPYC)."]}}